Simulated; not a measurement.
{"formula": "CrMnRuSb", "space_group": "F-43m", "property": "optical response and colour of a metal", "method": {"name": "r²SCAN", "program": "dft", "known_error": "In our tests on 21 metals, its reflectance near 633 nm missed the measured one by 4 percentage points in the median, but by 19 to 28 in copper, TiN and AuAl₂, and in an earlier test by 38 in VN."}, "notes": ["The spectrum is that of independent particles, without local fields or spin–orbit coupling. The free electrons' damping isn't calculated, but taken as 0.1 eV. The transitions between bands are smeared by 0.1 eV, and their lifetimes, which would smooth peaks and dips, are left out.", "A reflectance is a flat surface's at normal incidence, and the colour is that of its mirror reflection in daylight. They and ε are means over polarisations. The film is free-standing and has that mean ε, and the sunlight is AM1.5G. The sphere is far smaller than the wavelength, and a value for a range is a mean over photon energy. The dip is the lowest clear local minimum from 390 to 750 nm, and its place is only rough.", "These are the figures of the magnetic order that is given, and can change much with that order. The plasma energy and colour can be far off if the moments are false.", "The lowest plasmon is taken as the first energy at which ε₁ rises through zero with an ε₂ under 2, or under 5 if that zero is sharp. The strongest peak of energy loss can lie far higher. Over 8 eV ε₁ often grazes zero, so the plasmon can be many eV wide, and another zero could have counted. Its energy hasn't been tested against measurement.", "The remaining notes are on the crystal's structure and ground state.", "r²SCAN puts the magnetic metals Cr, Fe and Co too low in energy beside many of their compounds, so one that has been made can seem unstable, most of all where that element is among its competing phases.", "r²SCAN can give a metal moments that are too large, or that the real one lacks, and can choose the wrong order."], "values": {"unscreened_plasma_energy_of_free_electrons_eV": 2.6, "lowest_plasmon_eV": 20.01, "interband_onset_eV": null, "reflectance_percent": {"450 nm": 47, "550 nm": 49, "633 nm": 47, "650 nm": 47}, "permittivity_at_633_nm": {"ε1": 14, "ε2": 18}, "dip_in_reflectance": {"wavelength_nm": 420, "reflectance_percent": 43}, "interband_ε2": {"0.5 eV": 23, "0.75 eV": 18, "1 eV": 15, "1.25 eV": 15, "1.5 eV": 17, "2 eV": 18, "3 eV": 16, "5 eV": 8.9}, "colour_CIELAB": {"L*": 75, "a*": -1, "b*": 2, "C*": 3}, "sunlight_absorbed_by_an_opaque_piece_percent": 53, "daylight_through_a_10_nm_film_percent": 22, "absorption_of_a_small_sphere_in_water_um2_per_um3": {"400 to 700 nm": 9.3, "700 to 1350 nm": 3.8}, "mean_interband_ε2_from_800_to_2500_nm": 17}, "structure": {"cell": {"a": 6.257}, "sites": [["Cr", "4a", 0, 0, 0], ["Mn", "4c", 0.25, 0.25, 0.25], ["Ru", "4b", 0.5, 0.5, 0.5], ["Sb", "4d", 0.75, 0.75, 0.75]], "relaxed_in": "r²SCAN", "starting_structure": "a calculated one from the Open Quantum Materials Database"}, "ground_state": {"method": "r²SCAN", "program": "dft", "energy_above_hull_meV_per_atom": 84, "magnetic_order": "ferrimagnetic"}, "notes_on_the_results": {"notes": ["The mean ε₁ first rises through zero at 0.46 eV, but with an ε₂ of 30 that is too damped to count as a plasmon. The lowest zero that is sharp, or has little loss, is the plasmon at 20.01 eV.", "Up to 8 eV, the mean ε₂ of the transitions between bands has local peaks of 20 at 2.2 eV, 23 at 3.3 eV and 9.4 at 6.5 eV. It is already over 1 at 0.3 eV, the lowest energy that is looked at, so no onset is given. A clear window, in which it stays under 1 just above the plasmon, is looked for only where the plasmon lies under 5 eV.", "Between 0.5 and 5 eV, a small sphere of it in water absorbs with its most prominent peak at 2.86 eV, where its cross-section for each volume is 13 μm² per μm³ and ε is 7.1 + 16i. By 5 eV that cross-section has risen further, to 54. The sphere's plasmon needs ε₁ near −3.5 and a small ε₂."]}, "run_times": {"this_property": ["r²SCAN single point with independent-particle optics (4 atoms, 15×15×15 k-mesh, 66 bands, k·p interpolation between the k-points, spin-polarised): 2.0 min on 4 vCPUs (Intel Xeon)."]}}